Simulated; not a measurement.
{"formula": "Ba2GeSe5", "space_group": "P2_1/c", "property": "refractive index and optical absorption", "method": {"name": "r²SCAN+rVV10 by independent particles, moved to HSE06's gap, without excitons, local fields, phonons or spin–orbit coupling", "program": "dft", "known_error": "In our tests on 54 crystals with direct gaps over 1.2 eV, it missed the refractive index measured below the gap by 3% on average, while Abbe numbers were about a quarter too high, and absorption near the edge was often only half the measured."}, "notes": ["Local fields, which are strong in a molecule or a molecular ion, would lower the index most along its bonds, and can halve the birefringence.", "The onsets share the error of HSE06's gap. In our tests on 150 semiconductors to which it gave 1 to 4 eV, HSE06 missed the measured gap by 0.3 eV on average, and was up to about 1 eV too narrow in ionic ones.", "Coordinates of k are in the reciprocal axes of the conventional cell.", "The remaining notes are on the crystal's structure and ground state.", "The gap in r²SCAN+rVV10 is typically 20 to 30% too narrow, by our tests."], "structure": {"cell": {"a": 9.339, "b": 8.816, "c": 12.459, "beta": 113.45}, "sites": [["Ba", "4e", 0.035, 0.1241, 0.3441], ["Ba", "4e", 0.4244, 0.1349, 0.1748], ["Ge", "4e", 0.339, 0.7044, 0.9839], ["Se", "4e", 0.0599, 0.2418, 0.5998], ["Se", "4e", 0.1539, 0.5867, 0.4517], ["Se", "4e", 0.2707, 0.6294, 0.7884], ["Se", "4e", 0.2854, 0.5165, 0.0966], ["Se", "4e", 0.4158, 0.1854, 0.9082]], "relaxed_in": "r²SCAN+rVV10", "starting_structure": "a guess, made by putting other elements into another crystal's structure, and relaxing or resizing it with learned potentials"}, "values": {"refractive_index_at_long_wavelengths": 2.53, "electronic_permittivity": 6.41, "refractive_index_at_589_nm": 2.84, "refractive_index_at_589_nm_by_polarisation": {"nearly perpendicular to the ab plane": 2.65, "along b": 2.89, "at 8° from a": 2.96}, "birefringence_at_long_wavelengths": 0.178, "birefringence_at_589_nm": 0.307, "abbe_number": null, "onset_of_direct_absorption_at_1_per_μm_eV": 2.29, "onset_above_band_gap_eV": 0.21, "onset_of_direct_absorption_at_10_per_μm_eV": 2.48, "direct_absorption_at_589_nm_per_μm": 0, "efficiency_of_an_ideal_solar_cell_0.5_μm_thick_by_direct_absorption_percent": 15.8}, "ground_state": {"method": "r²SCAN+rVV10", "program": "dft", "energy_above_hull_meV_per_atom": 0, "magnetic_order": "none"}, "notes_on_the_results": {"notes": ["Every transition is moved up by 0.58 eV, which makes the least direct gap 2.08 eV, as in HSE06. That is also its band gap.", "The transition across r²SCAN+rVV10's least direct gap, at the zone-boundary point k = (0.5, 0, 0), is forbidden or nearly so: its Kane energy 2|p|²/m is under 0.01 eV. The first transition at that point whose mean Kane energy is 1 eV or more lies 0.48 eV higher.", "Some polarisation reaches 1 per μm at 2.26 eV, and at 2.35 eV all of them do, a spread of 0.09 eV. The first polarisation lies at 3° from a and the last at 36° from c, 74° apart.", "Up to 9 eV, the mean ε₂, smoothed by 0.1 eV, has a peak of 9.3 at 6.0 eV.", "The mean index rises by 0.1399 from 656 to 486 nm, for an Abbe number of 13.1, which doesn't count, since the crystal absorbs at or near those wavelengths.", "Sunlight (AM1.5G) offers 12.8 mA/cm² above the band gap of 2.08 eV, of which a film 500 nm thick on a mirror, with no reflection at its front, absorbs 9.6. With only the radiative loss of a perfect absorber with that gap, a film's efficiency would be 15.8%."]}, "run_times": {"this_property": ["HSE06 single point with band energies (32 atoms, 8 k-points, bands at 5 k-points): 62 s on 32 vCPUs (AMD EPYC).", "r²SCAN+rVV10 single point with independent-particle optics (32 atoms, 24 k-points, 433 bands, k·p interpolation between the k-points): 1.9 min on 16 vCPUs (AMD EPYC).", "r²SCAN+rVV10 single point with independent-particle optics (32 atoms, 24 k-points, 1 k-point for the optics, 99 empty bands): 57 s on 16 vCPUs (AMD EPYC).", "Together these used 78 vCPU-minutes."]}}